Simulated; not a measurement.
{"formula": "Ir2FeGa", "space_group": "P4/mmm", "property": "relaxed structure and formation energy", "method": {"name": "r²SCAN", "program": "our DFT code", "known_error": "On magnetic metals in our tests, it missed measured formation enthalpies by 0.08 eV per atom and volumes by 2% on average. Its competing phases and elements may have used any of our builds. Put on one zero, their energies agreed within 0.13 meV per atom in nine of ten, but about one magnetic run in fifty ended in another state."}, "notes": ["A learned potential took the relaxation's first steps, and DFT finished it. No distortion of lower symmetry was looked for, except any that an order of spins or orbitals brings, so the crystal may be unstable against one.", "The values with spin–orbit coupling rest on a further run, with no atom moved and the spins started along c. All the others leave it out. In our tests on six compounds, our DFT code and VASP differed by 0.01 eV per atom on average in the coupling's effect on the formation energy.", "The hull is built from a list of measured and predicted phases of these elements, in the same method. Most of those were relaxed by a learned potential and then loosely by DFT, which in a few left the potential's cell as it was.", "In our tests the cohesive energies of 22 transition metals missed by 0.4 eV per atom on average, and a compound carries its elements' errors in proportion.", "The states at the Fermi level are averaged over about 0.1 eV.", "r²SCAN puts the magnetic metals Cr, Fe and Co too low in energy beside many of their compounds, so one that has been made can seem unstable, most of all where that element is among its competing phases. In our tests, the formation energies of CoSb, Co₂P, Zr₂Co, HfCo₂, FeGe, FeSi and Cr₃Si lay about 0.1 to 0.2 eV per atom above measured ones, but those of Pt's alloys with Cr or Fe (CrPt₃, FePt, FePt₃ and Fe₃Pt) lay about as far below.", "r²SCAN can give a metal moments that are too large, or that the real one lacks, and can choose the wrong order."], "values": {"formation_energy_eV_per_atom": -0.327, "energy_above_hull_meV_per_atom": 22, "cohesive_energy_eV_per_atom": 5.77, "band_gap_eV": 0.0, "states_at_fermi_level_per_eV_per_atom": 0.27, "unenhanced_sommerfeld_coefficient_mJ_per_K2_per_mol_of_atoms": 0.64, "density_g_per_cm3": 15.48, "volume_Å3_per_atom": 13.68, "magnetic_order": "ferromagnetic", "kind_of_order_is_decided_in_this_method": true, "net_moment_μB_per_formula_unit": 4.42, "formation_energy_with_spin_orbit_eV_per_atom": -0.306, "band_gap_with_spin_orbit_eV": 0.0, "states_at_fermi_level_with_spin_orbit_per_eV_per_atom": 0.28, "dimensions_of_bonding": 3, "is_polar": false, "nearest_neighbours_Å": {"Ir–Fe": 2.61, "Ir–Ga": 2.61}, "neighbours": {"Ir": "4 Ga at 2.61 Å, 4 Fe at 2.61 Å and 6 Ir (1 at 2.99, 1 at 3.00 and 4 at 3.02 Å)", "Fe": "8 Ir at 2.61 Å, 2 Ga at 3.00 Å and 4 Fe at 3.02 Å", "Ga": "8 Ir at 2.61 Å, 2 Fe at 3.00 Å and 4 Ga at 3.02 Å"}, "lowest_mixture_of_other_formulas": [{"formula": "FeIr4Ga3", "space_group": "P4/mmm", "share_of_atoms": 0.667, "formation_energy_eV_per_atom": -0.39, "structure_is_from": "Alexandria"}, {"formula": "FeIr", "space_group": "Pm-3m", "share_of_atoms": 0.333, "formation_energy_eV_per_atom": -0.2, "structure_is_by_analogy": true}], "energy_above_that_mixture_meV_per_atom": -1}, "structure": {"cell": {"a": 3.021, "c": 5.994}, "sites": [["Ir", "2g", 0, 0, 0.2502], ["Fe", "1c", 0.5, 0.5, 0], ["Ga", "1d", 0.5, 0.5, 0.5]], "relaxed_in": "r²SCAN", "before_relaxation": {"source": "a calculated one from the Open Quantum Materials Database", "space_group": "P4/mmm", "cell": {"a": 3.036, "c": 6.046}, "sites": [["Ir", "2g", 0, 0, 0.2494], ["Fe", "1c", 0.5, 0.5, 0], ["Ga", "1d", 0.5, 0.5, 0.5]]}}, "notes_on_the_results": {"notes": ["The formation energy is relative to fcc Ir, ferromagnetic bcc Fe and α-Ga.", "The crystal lies 22 meV per atom above another structure of this formula, one from the Materials Project in space group Fm-3m. That structure has a formation energy of −0.350 eV per atom and 13.7 Å³ per atom, and is listed with 4 atoms in its primitive cell. On its own mesh of k-points, that structure's gap is zero in r²SCAN."]}, "run_times": {"relaxation_and_ground_state": ["The learned potential PET-OMat, first guess at the structure, which DFT may not use (4 atoms): 13 s on 4 vCPUs (AMD EPYC).", "Our DFT code, r²SCAN single point, 12 runs: from 4 s (4 atoms, 192 k-points, spin-polarised) to 45 s (8 atoms, 768 k-points, spin-polarised) on 4 vCPUs (Intel Xeon), summing to 2.5 min.", "Our DFT code, r²SCAN single point (8 atoms, 792 k-points, spin-polarised): 8 s on 16 vCPUs (AMD EPYC).", "Our DFT code, r²SCAN relaxation (4 atoms, 648 k-points, spin-polarised, 5 steps): 13 s on 4 vCPUs (Intel Xeon).", "Our DFT code, r²SCAN relaxation, 4 runs (spin-polarised): from 9 s (8 atoms, 360 k-points, 5 steps) to 32 s (4 atoms, 3,872 k-points, 5 steps) on 16 vCPUs, summing to 62 s.", "Our DFT code, r²SCAN single point with band energies (4 atoms, 3,872 k-points, bands at 337 k-points, spin-polarised): 14 s on 16 vCPUs (Intel Xeon).", "Our DFT code, r²SCAN single point with density of states (4 atoms, 2,744 k-points, spin-polarised): 32 s on 4 vCPUs (Intel Xeon).", "Our DFT code, r²SCAN+SOC single point with density of states (4 atoms, 2,744 k-points): 14 s on 16 vCPUs (AMD EPYC).", "Together these used 40 vCPU-minutes."]}}